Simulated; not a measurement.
{"formula": "SrCN2", "space_group": "Pnma", "property": "surface energy and band edges", "of": {"face": "(0 1 1)", "termination": "N, with SrC at 0.63 Å beneath it as cut"}, "method": {"name": "r²SCAN on a slab, with HSE06 for the band edges that are marked so", "program": "dft", "known_error": "In our tests on ten faces, ionisation energies were on average 0.4 eV off in HSE06 and 0.8 in r²SCAN, and up to 1.1 and 1.7 too low (MgO), and seven faces' affinities 0.3 and 0.4 eV off on average, and up to 0.9 and 1.2; the surface energy is untested."}, "notes": ["The band edges are the crystal's own, and leave out the face's states in the gap.", "The cut breaks 9.6 Sr–N (2.63 to 2.64 Å) bonds per nm², for the two new faces together.", "The slab is bare and stoichiometric. A learned potential (PET-OMat) chose its cut and starting positions, from which r²SCAN relaxed it, with its middle held. A reconstruction may have been missed.", "The remaining notes are on the crystal's structure and ground state.", "The gap in r²SCAN is typically 20 to 30% too narrow, by our tests."], "caution": "Some of these results are doubtful; see the notes after them.", "values": {"surface_energy_J_per_m2": 0.44, "ionisation_energy_eV": 4.82, "electron_affinity_eV": 0.8, "ionisation_energy_hse06_eV": 5.35, "electron_affinity_hse06_eV": 0.51, "gap_at_face_eV": 3.68, "filled_surface_states_above_valence_top_eV": 0.19, "empty_surface_states_below_conduction_bottom_eV": 0.14, "tensile_surface_stress_averaged_over_directions_N_per_m": -0.2, "outer_atoms_move_out_from_slab_middle_A": {"N": -0.3}}, "structure": {"cell": {"a": 12.448, "b": 3.966, "c": 5.401}, "sites": [["Sr", "4c", 0.1308, 0.25, 0.1131], ["C", "4c", 0.377, 0.25, 0.1143], ["N", "4c", 0.3274, 0.25, 0.9168], ["N", "4c", 0.4234, 0.25, 0.3151]], "relaxed_in": "r²SCAN", "starting_structure": "a calculated one from the Materials Project", "slab": {"atoms": 96, "thickness_A": 19.2, "surface_cell": {"a": 6.7, "b": 12.45, "gamma": 90.0}}}, "ground_state": {"method": "r²SCAN", "program": "dft", "energy_above_hull_meV_per_atom": 0, "magnetic_order": "none"}, "notes_on_the_results": {"notes": ["The lowest of the face's empty states lies only 0.94 eV under the vacuum level, and so may reach well outside the face."]}, "run_times": {"this_property": ["The learned potential PET-OMat, first guess at the structure, which DFT may not use (16 atoms): 14 s on 4 vCPUs (AMD EPYC).", "The learned potential PET-OMat, screening and relaxations of candidate slabs, 3 runs (at most 128 atoms): from 53 s (1 face) to 12 min (13 faces) on 16 vCPUs (AMD EPYC), summing to 14 min.", "r²SCAN relaxation in a fixed cell, 2 runs (16 atoms, 15 k-points, cell with vacuum): 13 s (6 steps) and 18 s (4 steps) on 4 vCPUs.", "r²SCAN relaxation in a fixed cell, 5 runs (cell with vacuum): from 12 s (32 atoms, 15 k-points, 4 steps) to 49 s (96 atoms, 6 k-points, 5 steps) on 16 vCPUs (AMD EPYC), summing to 2.2 min.", "r²SCAN relaxation in a fixed cell (64 atoms, 6 k-points, cell with vacuum, 4 steps): 4 s on one H100 GPU.", "r²SCAN single point, 11 runs: from 8 s (16 atoms, 12 k-points, cell with vacuum) to 42 s (32 atoms, 24 k-points, cell with vacuum) on 4 vCPUs, summing to 3.5 min.", "r²SCAN single point, 4 runs (cell with vacuum): from 12 s (32 atoms, 24 k-points) to 31 s (96 atoms, 6 k-points) on 16 vCPUs (AMD EPYC), summing to 89 s.", "r²SCAN single point with band energies, 4 runs (cell with vacuum): from 24 s (32 atoms, 24 k-points, bands at 33 k-points) to 66 s (96 atoms, 6 k-points, bands at 14 k-points) on 16 vCPUs (AMD EPYC), summing to 3.0 min.", "r²SCAN single point with band energies, 2 runs (16 atoms, bands at 1 k-point): 8 s (30 k-points) and 8 s (24 k-points) on 4 vCPUs (AMD EPYC).", "HSE06 single point with band energies (16 atoms, 30 k-points, bands at 4 k-points): 15 s on 16 vCPUs (AMD EPYC).", "HSE06 single point, 4 runs (cell with vacuum): from 14 s (16 atoms, 12 k-points) to 49 s (64 atoms, 2 k-points) on 16 vCPUs (AMD EPYC), summing to 1.7 min.", "Together these used 6.5 vCPU-hours and 4 s of an H100.", "These runs were for 4 cuts of its faces together."]}}